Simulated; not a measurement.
{"material": "Os(0001) on ZrN(001) (rock salt structure)", "family": "metal films on conducting carbides and nitrides", "design": {"metal": "Os(0001)", "substrate": "ZrN(001)"}, "interface": "Os(0001) on ZrN(001) (rock salt structure)", "metal_structure": "hcp", "model": "A clean film on a clean face, at 0 K. It is strained to a common cell with at least six of its atoms to a layer, and never to a smaller one or a multiple of that, even where the two lattices match, so it usually meets the face at many different sites. The work of adhesion is the work to part them, or twice the metal's surface energy if that is less. The contact angle follows from it by the Young–Dupré equation.", "method": "r²SCAN+rVV10 with PAW at 450 eV, in the DFT code. The learned potential PET-MAD searched for the face's reconstruction and the film's placing, and DFT relaxed the lowest that it found, with the ceramic's lower half held and the film's outer layers rigid. There is no dipole correction. Each material's crystal and surface energy, and an insulator's band edges, were calculated once beforehand, and aren't among this design's timed runs.", "check_against_measurements": {"summary": "The work of adhesion was compared with published wetting, mostly read at second hand (Samsonov 1980, Xiao 1996, Nicholas 1998, Frage 2002, and others). Nearly all is of liquid drops, whose works were divided by 0.78, the median ratio of the liquids' measured tensions to the calculated surface energies. Only six pairs on these crystals were scored, too few for a verdict. Changes between Ag, Cu, Co and Ni on TiN were 0.89 J/m² off, against 1.68 for predicting none. The one change of substrate was 2.7 J/m² off, against a single doubtful angle for Co on ZrN, so the least change is supported only for a change of metal. On TiN and TiC, Ag, Cu, Co and Sn came out 0.5 to 1.2 J/m² too high. Pairs that reacted in the laboratory or were disputed were left out, though some are allowed here, such as Co on TiC. The angle was not scored, and the height is unchecked. Those six are all on the rock salt structure. Two that were found later, Cu on Mo₂C and Ag on Ti₂SnC, were missed by 0.1 and 0.2 J/m². The second was calculated to wet fully, so its value is just twice silver's surface energy. The other structures are unchecked, as are films of Sb, Bi and compounds.", "properties": {"work of adhesion": {"bar": "missed, with an error in a change of 1.30 J/m² where at most 0.45 was allowed, on 4 independent changes where 8 were needed", "least_change_taken_as_resolved": "1.5 J/m²"}}}, "work_of_adhesion_J_per_m2": 3.38, "work_to_part_J_per_m2": 3.38, "work_to_part_before_sides_relax_J_per_m2": 5.26, "work_to_part_by_PET_MAD_J_per_m2": 2.27, "given_back_as_sides_relax_J_per_m2": {"film": 0.07, "ceramic": 1.81}, "contact_angle_degrees": 94, "metal_surface_energy_J_per_m2": 3.64, "ceramic_surface_energy_mean_of_both_faces_J_per_m2": 1.92, "first_layer_above_highest_ceramic_atom_angstrom": 2.51, "first_layer_to_nearest_ceramic_atom": {"Os–Zr": {"least_angstrom": 2.8, "mean_angstrom": 2.88, "film_atoms": 13, "film_atoms_near_the_least": 13, "near_means_within_angstrom": 0.35}, "Os–N": {"least_angstrom": 3.19, "mean_angstrom": 3.32, "film_atoms": 13, "film_atoms_near_the_least": 13, "near_means_within_angstrom": 0.35}}, "in_the_top_angstrom_of_a_cell_of_the_bare_face": "1 N and 1 Zr", "area_angstrom2": 83.8, "film_principal_strains": [0.0495, -0.0486], "angle_as_laid_between_film_shortest_in_plane_bond_and_face_shortest_repeat_degrees": 10.3, "k_mesh": [4, 2, 1], "structure_relaxed_by_PET_MAD": {"cell_angstrom": [[3.237, 6.473, 0.0], [-9.71, 6.473, 0.0], [0.0, 0.0, 27.306]], "elements": ["Zr", "Zr", "Zr", "Zr", "Zr", "Zr", "Zr", "Zr", "N", "N", "N", "N", "N", "N", "N", "N", "Zr", "Zr", "Zr", "Zr", "Zr", "Zr", "Zr", "Zr", "N", "N", "N", "N", "N", "N", "N", "N", "Zr", "Zr", "Zr", "Zr", "Zr", "Zr", "Zr", "Zr", "N", "N", "N", "N", "N", "N", "N", "N", "Zr", "Zr", "Zr", "Zr", "Zr", "Zr", "Zr", "Zr", "N", "N", "N", "N", "N", "N", "N", "N", "Os", "Os", "Os", "Os", "Os", "Os", "Os", "Os", "Os", "Os", "Os", "Os", "Os", "Os", "Os", "Os", "Os", "Os", "Os", "Os", "Os", "Os", "Os", "Os", "Os", "Os", "Os", "Os", "Os", "Os", "Os", "Os", "Os", "Os", "Os", "Os", "Os", "Os", "Os", "Os", "Os", "Os", "Os", "Os", "Os", "Os", "Os", "Os", "Os", "Os", "Os", "Os"], "positions_angstrom": [[-4.855, 8.091, 5.649], [-4.855, 11.328, 5.649], [-1.618, 4.854, 5.649], [-1.618, 8.091, 5.649], [-4.855, 4.854, 5.649], [-8.092, 8.091, 5.649], [1.618, 4.854, 5.649], [-1.618, 1.618, 5.649], [-6.473, 9.709, 5.5], [-6.473, 12.946, 5.5], [-3.236, 6.472, 5.5], [-3.236, 9.709, 5.5], [-6.473, 6.472, 5.5], [0.0, 3.236, 5.5], [0.0, 6.472, 5.5], [-3.236, 3.236, 5.5], [-6.473, 6.473, 7.828], [-6.473, 9.71, 7.828], [-3.236, 3.236, 7.828], [-3.236, 6.473, 7.828], [-3.236, 9.71, 7.828], [0.0, 0.0, 7.828], [-0.0, 3.236, 7.828], [0.0, 6.473, 7.828], [-4.855, 8.091, 7.828], [-4.855, 11.328, 7.828], [-1.618, 4.855, 7.828], [-1.618, 8.091, 7.828], [-4.855, 4.855, 7.828], [-8.091, 8.091, 7.828], [1.618, 4.855, 7.828], [-1.618, 1.618, 7.828], [-4.844, 8.094, 10.153], [-4.858, 11.327, 10.159], [-1.613, 4.859, 10.152], [-1.618, 8.091, 10.156], [-4.864, 4.855, 10.158], [-8.095, 8.092, 10.153], [1.625, 4.857, 10.153], [-1.627, 1.618, 10.16], [-6.468, 9.709, 10.221], [-0.001, 0.002, 10.213], [-3.232, 6.474, 10.217], [-3.234, 9.71, 10.212], [-6.474, 6.477, 10.215], [0.002, 3.239, 10.215], [0.004, 6.473, 10.217], [-3.238, 3.241, 10.215], [-6.524, 6.503, 12.674], [-6.422, 9.691, 12.687], [-3.303, 3.273, 12.69], [-3.201, 6.466, 12.681], [-3.237, 9.714, 12.746], [3.193, 6.501, 12.724], [-0.006, 3.251, 12.671], [0.038, 6.46, 12.723], [-4.851, 8.08, 12.314], [-4.86, 11.335, 12.303], [-1.617, 4.855, 12.303], [-1.616, 8.091, 12.314], [-4.864, 4.873, 12.287], [-8.098, 8.104, 12.292], [1.622, 4.844, 12.317], [-1.628, 1.633, 12.29], [-11.627, 16.129, 15.347], [-12.416, 18.586, 15.333], [-8.146, 13.134, 15.341], [-8.904, 15.615, 15.335], [-9.689, 18.078, 15.331], [-10.409, 20.589, 15.289], [-4.662, 10.147, 15.326], [-5.402, 12.642, 15.342], [-6.206, 15.092, 15.333], [-6.934, 17.594, 15.312], [-10.885, 13.635, 15.295], [-3.453, 14.6, 15.324], [-7.405, 10.64, 15.28], [-10.419, 15.13, 17.485], [-11.17, 17.621, 17.491], [-6.94, 12.141, 17.476], [-7.681, 14.633, 17.492], [-8.441, 17.122, 17.474], [-9.202, 19.614, 17.442], [-13.176, 15.626, 17.464], [-4.194, 11.646, 17.49], [-4.95, 14.136, 17.483], [-5.711, 16.626, 17.448], [-9.701, 12.642, 17.451], [-11.93, 20.11, 17.462], [-6.218, 9.655, 17.444], [-11.619, 16.124, 19.65], [-12.366, 18.614, 19.65], [-8.133, 13.136, 19.65], [-8.88, 15.626, 19.65], [-9.627, 18.116, 19.65], [-10.374, 20.605, 19.65], [-4.648, 10.149, 19.65], [-5.394, 12.638, 19.65], [-6.141, 15.128, 19.65], [-6.888, 17.618, 19.65], [-10.872, 13.634, 19.65], [-3.403, 14.63, 19.65], [-7.386, 10.647, 19.65], [-10.457, 15.128, 21.806], [-11.204, 17.618, 21.806], [-6.971, 12.14, 21.806], [-7.718, 14.63, 21.806], [-8.465, 17.12, 21.806], [-9.212, 19.609, 21.806], [-13.195, 15.626, 21.806], [-4.233, 11.642, 21.806], [-4.98, 14.132, 21.806], [-5.726, 16.622, 21.806], [-9.71, 12.638, 21.806], [-11.95, 20.107, 21.806], [-6.224, 9.651, 21.806]]}, "structure_relaxed_by_DFT": {"cell_angstrom": [[3.237, 6.473, 0.0], [-9.71, 6.473, 0.0], [0.0, 0.0, 27.306]], "elements": ["Zr", "Zr", "Zr", "Zr", "Zr", "Zr", "Zr", "Zr", "N", "N", "N", "N", "N", "N", "N", "N", "Zr", "Zr", "Zr", "Zr", "Zr", "Zr", "Zr", "Zr", "N", "N", "N", "N", "N", "N", "N", "N", "Zr", "Zr", "Zr", "Zr", "Zr", "Zr", "Zr", "Zr", "N", "N", "N", "N", "N", "N", "N", "N", "Zr", "Zr", "Zr", "Zr", "Zr", "Zr", "Zr", "Zr", "N", "N", "N", "N", "N", "N", "N", "N", "Os", "Os", "Os", "Os", "Os", "Os", "Os", "Os", "Os", "Os", "Os", "Os", "Os", "Os", "Os", "Os", "Os", "Os", "Os", "Os", "Os", "Os", "Os", "Os", "Os", "Os", "Os", "Os", "Os", "Os", "Os", "Os", "Os", "Os", "Os", "Os", "Os", "Os", "Os", "Os", "Os", "Os", "Os", "Os", "Os", "Os", "Os", "Os", "Os", "Os", "Os", "Os"], "positions_angstrom": [[-4.855, 8.091, 5.649], [-4.855, 11.328, 5.649], [-1.618, 4.854, 5.649], [-1.618, 8.091, 5.649], [-4.855, 4.854, 5.649], [-8.092, 8.091, 5.649], [1.618, 4.854, 5.649], [-1.618, 1.618, 5.649], [-6.473, 9.709, 5.5], [-6.473, 12.946, 5.5], [-3.236, 6.472, 5.5], [-3.236, 9.709, 5.5], [-6.473, 6.472, 5.5], [0.0, 3.236, 5.5], [0.0, 6.472, 5.5], [-3.236, 3.236, 5.5], [-6.473, 6.473, 7.828], [-6.473, 9.71, 7.828], [-3.236, 3.236, 7.828], [-3.236, 6.473, 7.828], [-3.236, 9.71, 7.828], [0.0, 0.0, 7.828], [0.0, 3.236, 7.828], [0.0, 6.473, 7.828], [-4.855, 8.091, 7.828], [-4.855, 11.328, 7.828], [-1.618, 4.855, 7.828], [-1.618, 8.091, 7.828], [-4.855, 4.855, 7.828], [-8.091, 8.091, 7.828], [1.618, 4.855, 7.828], [-1.618, 1.618, 7.828], [-4.856, 8.1, 10.193], [-4.865, 11.339, 10.2], [-1.624, 4.866, 10.191], [-1.624, 8.096, 10.202], [-4.873, 4.867, 10.19], [-8.105, 8.103, 10.188], [1.617, 4.86, 10.198], [-1.634, 1.632, 10.195], [-6.481, 9.72, 10.185], [-0.013, 0.01, 10.174], [-3.246, 6.484, 10.184], [-3.246, 9.718, 10.176], [-6.484, 6.486, 10.176], [-0.01, 3.249, 10.18], [-0.007, 6.482, 10.182], [-3.25, 3.248, 10.175], [-6.54, 6.532, 12.756], [-6.44, 9.693, 12.761], [-3.319, 3.296, 12.773], [-3.23, 6.468, 12.745], [-3.252, 9.739, 12.814], [3.178, 6.52, 12.799], [-0.032, 3.266, 12.75], [0.027, 6.472, 12.798], [-4.872, 8.101, 12.287], [-4.872, 11.358, 12.275], [-1.644, 4.875, 12.273], [-1.633, 8.102, 12.288], [-4.88, 4.892, 12.275], [-8.12, 8.12, 12.27], [1.607, 4.858, 12.296], [-1.639, 1.658, 12.276], [-11.565, 16.087, 15.332], [-12.364, 18.532, 15.316], [-8.102, 13.078, 15.338], [-8.84, 15.572, 15.316], [-9.616, 18.038, 15.323], [-10.341, 20.548, 15.31], [-4.631, 10.076, 15.332], [-5.332, 12.605, 15.323], [-6.146, 15.041, 15.321], [-6.863, 17.559, 15.32], [-10.85, 13.568, 15.314], [-3.381, 14.564, 15.323], [-7.355, 10.588, 15.302], [-10.378, 15.082, 17.476], [-11.131, 17.572, 17.479], [-6.893, 12.093, 17.47], [-7.641, 14.587, 17.482], [-8.405, 17.071, 17.47], [-9.16, 19.561, 17.45], [-13.124, 15.579, 17.463], [-4.154, 11.599, 17.481], [-4.914, 14.084, 17.475], [-5.671, 16.572, 17.456], [-9.652, 12.588, 17.455], [-11.892, 20.057, 17.463], [-6.175, 9.6, 17.451], [-11.58, 16.073, 19.598], [-12.327, 18.563, 19.598], [-8.094, 13.086, 19.598], [-8.841, 15.575, 19.598], [-9.588, 18.065, 19.598], [-10.335, 20.554, 19.598], [-4.609, 10.098, 19.598], [-5.356, 12.588, 19.598], [-6.103, 15.077, 19.598], [-6.85, 17.567, 19.598], [-10.833, 13.583, 19.598], [-3.364, 14.579, 19.598], [-7.347, 10.596, 19.598], [-10.418, 15.077, 21.753], [-11.165, 17.567, 21.753], [-6.932, 12.09, 21.753], [-7.679, 14.579, 21.753], [-8.426, 17.069, 21.753], [-9.173, 19.558, 21.753], [-13.157, 15.575, 21.753], [-4.194, 11.592, 21.753], [-4.941, 14.081, 21.753], [-5.688, 16.571, 21.753], [-9.671, 12.588, 21.753], [-11.912, 20.056, 21.753], [-6.186, 9.6, 21.753]]}, "notes_on_the_results": {"warnings": ["The ceramic's top, from which the height is taken, is at its highest Zr, and 0.37 Å above the bare face's. Of the atoms in its outer 1 Å, 8 of 8 Zr have risen by 0.44 to 0.51 Å and 8 of 8 N have sunk by 0.15 to 0.18 Å."]}, "run_times": ["search of a film's placings with PET-MAD (116 atoms): 130 s on 16 vCPUs (AMD EPYC).", "r²SCAN+rVV10 relaxation of a slab, 5 runs (52 to 116 atoms): 47 to 1,010 s each on 16 vCPUs (Intel Xeon)."]}